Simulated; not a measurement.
{"formula": "Co5RhAl6", "space_group": "Cmmm", "property": "altermagnetism and spin splitting", "method": {"name": "r²SCAN", "program": "dft", "known_error": "Its classing of a given order agreed with a second analysis for all 137 antiferromagnets in our tests, so it is as sure as the calculated order and structure."}, "notes": ["The remaining notes are on the crystal's structure and ground state.", "r²SCAN puts the magnetic metals Cr, Fe and Co too low in energy beside many of their compounds, so one that has been made can seem unstable, most of all where that element is among its competing phases.", "r²SCAN can give a metal moments that are too large, or that the real one lacks, and can choose the wrong order."], "caution": "The crystal's structure or ground state is in some doubt; see the notes after the results.", "values": {"is_altermagnet": false, "largest_spin_moment_within_a_sphere_μB": 0.72}, "structure": {"cell": {"a": 4.064, "b": 12.198, "c": 5.69}, "sites": [["Co", "2a", 0, 0, 0], ["Co", "4i", 0, 0.3334, 0], ["Co", "4j", 0, 0.3329, 0.5], ["Rh", "2d", 0, 0, 0.5], ["Al", "4l", 0, 0.5, 0.2425], ["Al", "8n", 0, 0.1693, 0.2467]], "relaxed_in": "r²SCAN", "starting_structure": "a calculated one from the Alexandria database"}, "ground_state": {"method": "r²SCAN", "program": "dft", "energy_above_hull_meV_per_atom": 13, "magnetic_order": "antiferromagnetic", "kind_of_order_is_decided_in_this_method": false}, "notes_on_the_results": {"notes": ["In the calculated order, spins are opposed in all of the Co2–Co3 pairs at 2.84 Å and in half of the Co3–Co3 pairs at 2.87 Å. An element's sites are numbered as they come in the structure. The real crystal's pattern can be another.", "It isn't an altermagnet, since a translation takes one spin's atoms to the other's, which makes the two spins' bands the same at every k-point. None of the orders that were searched is one.", "The remaining notes are on the crystal's structure and ground state.", "The magnetic order is undecided, since the lowest states are too close to rank with confidence.", "In its magnetic order, a distortion strains the crystal by up to 1.2%, which is averaged out in the structure that is given."]}}